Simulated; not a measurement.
{"material": "β-Al₁.₅In₀.₂₅Ga₀.₂₅O₃/β-Al₀.₅Ga₁.₅O₃ on β-Al₀.₅Ga₁.₅O₃(−201)", "family": "junctions of β-Ga₂O₃'s alloys", "design": {"substrate": "beta-Al0.5Ga1.5O3", "face": "-201", "first": "beta-Al1.5In0.25Ga0.25O3", "second": "beta-Al0.5Ga1.5O3"}, "junction": "β-Al₁.₅In₀.₂₅Ga₀.₂₅O₃/β-Al₀.₅Ga₁.₅O₃ on β-Al₀.₅Ga₁.₅O₃(−201)", "structure": "β-gallia", "substrate": "β-Al₀.₅Ga₁.₅O₃", "face": "(−201)", "method": {"program": "dft", "version": "0.2.0 for most permittivities and relaxations of superlattices", "settings": "PAW at 520 eV. Each layer is relaxed in r²SCAN as a strained bulk crystal. Its band edges are those of a dielectric-dependent hybrid, which is PBE0 with its share of exact exchange set once to the inverse of the layer's electronic permittivity in r²SCAN. r²SCAN adds the shifts from a finer k-mesh and from spin–orbit coupling. The potentials at the atoms of an r²SCAN superlattice line up the two layers, whose middles are held while the interfaces relax, and the barriers are the mean of its two interfaces'."}, "check_against_measurements": {"summary": "The barrier for electrons was compared with 10 measured junctions of β-(Al,Ga)₂O₃ on β-Ga₂O₃ (Bhuiyan et al., 2020, 2021 and 2023; Wakabayashi et al., 2018), each a valence offset from photoemission plus measured gaps, with up to 52% Al, which was rounded to eighths. Its mean error was 0.07 eV in a value and 0.12 eV in a change between two junctions, but nine of the ten come from one laboratory and are uncertain by 0.15 to 0.2 eV, and four are on (100), which isn't offered here since its calculated value depends by up to 0.2 eV on where the alloy's cell is cut. The barrier for holes, on which the type of alignment rests, failed its check, and the face's effect, alloys with In or more Al, other substrates and the gaps are unchecked.", "properties": {"barrier for electrons": {"bar": "met", "least_change_taken_as_resolved": "0.2 eV"}}, "failed": {"barrier for holes": "an error in a change of 0.133 eV, against a bar of 0.06 and 0.125 for predicting no change"}}, "warnings": "An alloy is one small ordered cell, the interfaces are undoped, and the atoms don't vibrate. Whether a layer could be grown, or would relax its strain, separate or take another structure, is untested.", "definitions": "The barrier for electrons is the second layer's conduction edge less the first's, and that for holes is the first's valence edge less the second's. Of the four methods, the last is the result, and the only one that the check against measurements speaks of. The substrate only sets the lattice in the plane. Strain is positive under tension, against a lattice that in an alloy is interpolated linearly between calculated ones.", "barriers_from_the_first_layer_into_the_second_eV": {"r²SCAN": {"electrons": -0.637, "holes": 0.138}, "HSE06": {"electrons": -0.562, "holes": 0.108}, "dielectric-dependent hybrid": {"electrons": -0.672, "holes": -0.112}, "that hybrid with spin–orbit coupling": {"electrons": -0.672, "holes": -0.112}}, "calculated_alignment": "straddling (type I)", "layers": [{"material": "β-Al₁.₅In₀.₂₅Ga₀.₂₅O₃", "is_an_ordered_model_of_an_alloy": true, "strains_along_the_cell_vectors_in_the_plane_percent": [0.11, 0.6], "principal_strains_in_the_plane_percent": [0.11, 0.6], "strain_along_the_growth_percent": -0.19, "mean_bonds_A": {"In–O": 2.129, "Al–O": 1.951, "Al–O in tetrahedra": 1.78, "Ga–O in tetrahedra": 1.826}, "electronic_permittivity_r2scan": 3.21, "share_of_exact_exchange": 0.312, "orbitals_of_the_edges_r2scan": {"valence": {"O 2p": 0.978, "Al 3p": 0.013}, "conduction": {"O 2s": 0.277, "O 2p": 0.117, "In 5s": 0.217, "Al 3s": 0.2, "Al 3p": 0.02, "Ga 4s": 0.159, "Ga 4p": 0.005}}, "gap_eV": {"r²SCAN": 3.869, "HSE06": 4.956, "dielectric-dependent hybrid": 6.337, "that hybrid with spin–orbit coupling": 6.337}, "structure_before_relaxing_A": {"symbols": ["O", "O", "O", "O", "O", "O", "O", "O", "O", "O", "O", "O", "In", "Al", "Al", "Al", "Al", "Ga", "Al", "Al"], "cell": [[14.598322, 0.0, 0.0], [0.0, 3.007, 0.0], [3.370616, 0.0, 4.604996]], "positions": [[3.256933, 0.0, 0.999284], [10.556094, 1.5035, 0.999284], [12.931134, 0.0, 1.013099], [5.631973, 1.5035, 1.013099], [8.133981, 0.0, 1.220324], [15.433142, 1.5035, 1.220324], [9.834957, 0.0, 3.384672], [2.535796, 1.5035, 3.384672], [5.037803, 0.0, 3.591897], [12.336964, 1.5035, 3.591897], [14.712004, 0.0, 3.605712], [7.412843, 1.5035, 3.605712], [4.983653, 0.0, 0.02763], [12.282814, 1.5035, 0.02763], [12.985284, 0.0, 4.577366], [5.686123, 1.5035, 4.577366], [14.58216, 0.0, 1.772923], [7.282999, 1.5035, 1.772923], [3.386778, 0.0, 2.832072], [10.685939, 1.5035, 2.832072]]}, "structure_after_relaxing_A": {"symbols": ["O", "O", "O", "O", "O", "O", "O", "O", "O", "O", "O", "O", "In", "Al", "Al", "Al", "Al", "Ga", "Al", "Al"], "cell": [[14.598322, 0.0, 0.0], [0.0, 3.007, 0.0], [3.410917, 0.0, 4.60605]], "positions": [[3.062185, 0.0, 1.077432], [10.67268, 1.5035, 0.970823], [12.970098, 0.0, 0.958995], [5.710405, 1.5035, 1.164839], [8.315084, 0.0, 1.201623], [15.321246, 1.5035, 1.259167], [10.118394, 0.0, 3.280481], [2.517321, 1.5035, 3.388683], [4.857569, 0.0, 3.705308], [12.442501, 1.5035, 3.629275], [14.750348, 0.0, 3.574575], [7.234894, 1.5035, 3.570059], [4.9762, 0.0, -0.031488], [12.304773, 1.5035, -0.017461], [13.134546, 0.0, 4.57114], [5.541027, 1.5035, 4.632878], [14.549784, 0.0, 1.771058], [7.412422, 1.5035, 1.72604], [3.297077, 0.0, 2.866692], [10.903834, 1.5035, 2.760385]]}}, {"material": "β-Al₀.₅Ga₁.₅O₃", "is_an_ordered_model_of_an_alloy": true, "strains_along_the_cell_vectors_in_the_plane_percent": [0.0, 0.0], "principal_strains_in_the_plane_percent": [0.0, 0.0], "strain_along_the_growth_percent": -0.04, "mean_bonds_A": {"Al–O": 1.941, "Ga–O": 1.99, "Ga–O in tetrahedra": 1.843}, "electronic_permittivity_r2scan": 3.56, "share_of_exact_exchange": 0.281, "orbitals_of_the_edges_r2scan": {"valence": {"O 2p": 0.984, "Ga 3d": 0.011}, "conduction": {"O 2s": 0.307, "O 2p": 0.046, "Al 3s": 0.075, "Ga 4s": 0.559, "Ga 4p": 0.012}}, "gap_eV": {"r²SCAN": 3.37, "HSE06": 4.502, "dielectric-dependent hybrid": 5.553, "that hybrid with spin–orbit coupling": 5.554}, "structure_before_relaxing_A": {"symbols": ["O", "O", "O", "O", "O", "O", "O", "O", "O", "O", "O", "O", "Al", "Ga", "Al", "Ga", "Ga", "Ga", "Ga", "Ga"], "cell": [[14.598322, 0.0, 0.0], [0.0, 3.007, 0.0], [3.398324, 0.0, 4.651937]], "positions": [[3.262946, 0.0, 1.00947], [10.562107, 1.5035, 1.00947], [12.93723, 0.0, 1.023426], [5.638069, 1.5035, 1.023426], [8.141324, 0.0, 1.232763], [15.440485, 1.5035, 1.232763], [9.855323, 0.0, 3.419173], [2.556162, 1.5035, 3.419173], [5.059416, 0.0, 3.62851], [12.358577, 1.5035, 3.62851], [14.7337, 0.0, 3.642466], [7.434539, 1.5035, 3.642466], [4.983819, 0.0, 0.027912], [12.28298, 1.5035, 0.027912], [13.012827, 0.0, 4.624025], [5.713666, 1.5035, 4.624025], [14.592828, 0.0, 1.790996], [7.293667, 1.5035, 1.790996], [3.403818, 0.0, 2.860941], [10.702979, 1.5035, 2.860941]]}, "structure_after_relaxing_A": {"symbols": ["O", "O", "O", "O", "O", "O", "O", "O", "O", "O", "O", "O", "Al", "Ga", "Al", "Ga", "Ga", "Ga", "Ga", "Ga"], "cell": [[14.598322, 0.0, 0.0], [0.0, 3.007, 0.0], [3.409314, 0.0, 4.650172]], "positions": [[3.338374, 0.0, 0.98453], [10.512331, 1.5035, 1.007306], [12.917642, -0.0, 1.042019], [5.651701, 1.5035, 0.962062], [8.175895, 0.0, 1.195284], [15.456874, 1.5035, 1.225825], [9.831742, -0.0, 3.454888], [2.550763, 1.5035, 3.424346], [5.089994, 0.0, 3.608153], [12.355935, 1.5035, 3.68811], [14.669262, -0.0, 3.665642], [7.495305, 1.5035, 3.642866], [5.008278, 0.0, 0.000463], [12.252828, 1.5035, 0.022596], [12.999359, -0.0, 4.649708], [5.754809, 1.5035, 4.627576], [14.579031, -0.0, 1.806134], [7.297231, 1.5035, 1.777911], [3.428606, 0.0, 2.844038], [10.710405, 1.5035, 2.872261]]}}], "superlattice": {"thicknesses_A": {"β-Al₀.₅Ga₁.₅O₃": 14.0, "β-Al₁.₅In₀.₂₅Ga₀.₂₅O₃": 13.8}, "atoms_held": [1, 4, 7, 10, 13, 16, 19, 22, 25, 28, 31, 34, 37, 40, 43, 46, 49, 52, 55, 58, 61, 64, 67, 70, 73, 76, 79, 82, 85, 88, 91, 94, 97, 100, 103, 106, 109, 112, 115, 118], "structure_before_relaxing_A": {"symbols": ["O", "O", "O", "O", "O", "O", "O", "O", "O", "O", "O", "O", "O", "O", "O", "O", "O", "O", "O", "O", "O", "O", "O", "O", "O", "O", "O", "O", "O", "O", "O", "O", "O", "O", "O", "O", "Al", "Al", "Al", "Ga", "Ga", "Ga", "Al", "Al", "Al", "Ga", "Ga", "Ga", "Ga", "Ga", "Ga", "Ga", "Ga", "Ga", "Ga", "Ga", "Ga", "Ga", "Ga", "Ga", "O", "O", "O", "O", "O", "O", "O", "O", "O", "O", "O", "O", "O", "O", "O", "O", "O", "O", "O", "O", "O", "O", "O", "O", "O", "O", "O", "O", "O", "O", "O", "O", "O", "O", "O", "O", "In", "In", "In", "Al", "Al", "Al", "Al", "Al", "Al", "Al", "Al", "Al", "Al", "Al", "Al", "Ga", "Ga", "Ga", "Al", "Al", "Al", "Al", "Al", "Al"], "cell": [[14.598322, 0.0, 0.0], [0.0, 3.007, 0.0], [5.862371, 0.0, 27.768666]], "positions": [[3.338374, 0.0, 0.98453], [6.747688, 0.0, 5.634702], [10.157002, 0.0, 10.284874], [10.512331, 1.5035, 1.007306], [13.921645, 1.5035, 5.657478], [2.732637, 1.5035, 10.30765], [12.917642, 0.0, 1.042019], [1.728634, 0.0, 5.692191], [5.137948, 0.0, 10.342363], [5.651701, 1.5035, 0.962062], [9.061015, 1.5035, 5.612234], [12.470329, 1.5035, 10.262406], [8.175895, 0.0, 1.195284], [11.585209, 0.0, 5.845456], [14.994523, 0.0, 10.495628], [0.858552, 1.5035, 1.225825], [4.267866, 1.5035, 5.875997], [7.67718, 1.5035, 10.526169], [9.831742, 0.0, 3.454888], [13.241056, 0.0, 8.10506], [16.65037, 0.0, 12.755232], [2.550763, 1.5035, 3.424346], [5.960077, 1.5035, 8.074518], [9.369391, 1.5035, 12.72469], [5.089994, 0.0, 3.608153], [8.499308, 0.0, 8.258325], [11.908622, 0.0, 12.908497], [12.355935, 1.5035, 3.68811], [15.765249, 1.5035, 8.338282], [4.576241, 1.5035, 12.988454], [14.669262, 0.0, 3.665642], [3.480254, 0.0, 8.315814], [6.889568, 0.0, 12.965986], [7.495305, 1.5035, 3.642866], [10.904619, 1.5035, 8.293038], [14.313933, 1.5035, 12.94321], [5.008278, 0.0, 0.000463], [8.417592, 0.0, 4.650635], [11.826906, 0.0, 9.300807], [12.252828, 1.5035, 0.022596], [1.06382, 1.5035, 4.672768], [4.473134, 1.5035, 9.32294], [12.999359, 0.0, 4.649708], [16.408673, 0.0, 9.29988], [5.219665, 0.0, 13.950052], [5.754809, 1.5035, 4.627576], [9.164123, 1.5035, 9.277748], [12.573437, 1.5035, 13.92792], [14.579031, 0.0, 1.806134], [3.390023, 0.0, 6.456306], [6.799337, 0.0, 11.106478], [7.297231, 1.5035, 1.777911], [10.706545, 1.5035, 6.428083], [14.115859, 1.5035, 11.078255], [3.428606, 0.0, 2.844038], [6.83792, 0.0, 7.49421], [10.247234, 0.0, 12.144382], [10.710405, 1.5035, 2.872261], [14.119719, 1.5035, 7.522433], [2.930711, 1.5035, 12.172605], [13.290127, 0.0, 15.027948], [16.701044, 0.0, 19.633998], [5.513639, 0.0, 24.240048], [6.3023, 1.5035, 14.921339], [9.713217, 1.5035, 19.527389], [13.124134, 1.5035, 24.133439], [8.599718, 0.0, 14.909511], [12.010635, 0.0, 19.515561], [15.421552, 0.0, 24.121611], [15.938347, 1.5035, 15.115355], [4.750942, 1.5035, 19.721405], [8.161859, 1.5035, 24.327455], [3.944704, 0.0, 15.152139], [7.355621, 0.0, 19.758189], [10.766538, 0.0, 24.364239], [10.950866, 1.5035, 15.209683], [14.361783, 1.5035, 19.815733], [17.7727, 1.5035, 24.421783], [5.748014, 0.0, 17.230997], [9.158931, 0.0, 21.837047], [12.569848, 0.0, 26.443097], [12.745263, 1.5035, 17.339199], [16.15618, 1.5035, 21.945249], [19.567097, 1.5035, 26.551299], [15.085511, 0.0, 17.655824], [18.496428, 0.0, 22.261874], [7.309023, 0.0, 26.867924], [8.072121, 1.5035, 17.579791], [11.483038, 1.5035, 22.185841], [14.893955, 1.5035, 26.791891], [10.379968, 0.0, 17.525091], [13.790885, 0.0, 22.131141], [17.201802, 0.0, 26.737191], [17.462836, 1.5035, 17.520575], [6.275431, 1.5035, 22.126625], [9.686348, 1.5035, 26.732675], [15.204142, 0.0, 13.919028], [4.016737, 0.0, 18.525078], [7.427654, 0.0, 23.131128], [7.934393, 1.5035, 13.933055], [11.34531, 1.5035, 18.539105], [14.756227, 1.5035, 23.145155], [8.764166, 0.0, 18.521656], [12.175083, 0.0, 23.127706], [15.586, 0.0, 27.733756], [15.768969, 1.5035, 18.583394], [19.179886, 1.5035, 23.189444], [2.13011, 1.5035, 0.026828], [10.179404, 0.0, 15.721574], [13.590321, 0.0, 20.327624], [17.001238, 0.0, 24.933674], [17.640364, 1.5035, 15.676556], [6.452959, 1.5035, 20.282606], [9.863876, 1.5035, 24.888656], [13.525019, 0.0, 16.817208], [16.935936, 0.0, 21.423258], [5.748531, 0.0, 26.029308], [6.533454, 1.5035, 16.710901], [9.944371, 1.5035, 21.316951], [13.355288, 1.5035, 25.923001]]}, "structure_after_relaxing_A": {"symbols": ["O", "O", "O", "O", "O", "O", "O", "O", "O", "O", "O", "O", "O", "O", "O", "O", "O", "O", "O", "O", "O", "O", "O", "O", "O", "O", "O", "O", "O", "O", "O", "O", "O", "O", "O", "O", "Al", "Al", "Al", "Ga", "Ga", "Ga", "Al", "Al", "Al", "Ga", "Ga", "Ga", "Ga", "Ga", "Ga", "Ga", "Ga", "Ga", "Ga", "Ga", "Ga", "Ga", "Ga", "Ga", "O", "O", "O", "O", "O", "O", "O", "O", "O", "O", "O", "O", "O", "O", "O", "O", "O", "O", "O", "O", "O", "O", "O", "O", "O", "O", "O", "O", "O", "O", "O", "O", "O", "O", "O", "O", "In", "In", "In", "Al", "Al", "Al", "Al", "Al", "Al", "Al", "Al", "Al", "Al", "Al", "Al", "Ga", "Ga", "Ga", "Al", "Al", "Al", "Al", "Al", "Al"], "cell": [[14.598322, 0.0, 0.0], [0.0, 3.007, 0.0], [5.862371, 0.0, 27.768666]], "positions": [[3.286774, -0.0, 0.94392], [6.747688, 0.0, 5.634702], [10.138181, -0.0, 10.285135], [10.507764, 1.5035, 0.975333], [13.921645, 1.5035, 5.657478], [2.749873, 1.5035, 10.265676], [12.926081, 0.0, 1.009305], [1.728634, 0.0, 5.692191], [5.120038, -0.0, 10.37678], [5.657522, 1.5035, 0.949446], [9.061015, 1.5035, 5.612234], [12.435081, 1.5035, 10.234977], [8.178358, 0.0, 1.195605], [11.585209, 0.0, 5.845456], [15.005165, 0.0, 10.5137], [0.908941, 1.5035, 1.220795], [4.267866, 1.5035, 5.875997], [7.653812, 1.5035, 10.508162], [9.829969, 0.0, 3.445254], [13.241056, 0.0, 8.10506], [16.907051, 0.0, 12.668431], [2.557872, 1.5035, 3.431306], [5.960077, 1.5035, 8.074518], [9.295652, 1.5035, 12.719525], [5.075051, -0.0, 3.591347], [8.499308, 0.0, 8.258325], [11.77839, -0.0, 12.983253], [12.343762, 1.5035, 3.6828], [15.765249, 1.5035, 8.338282], [4.746888, 1.5035, 13.001858], [14.666184, 0.0, 3.649959], [3.480254, 0.0, 8.315814], [7.010031, 0.0, 12.988723], [7.489995, 1.5035, 3.64257], [10.904619, 1.5035, 8.293038], [14.091582, 1.5035, 12.858652], [4.99746, -0.0, 0.003537], [8.417592, 0.0, 4.650635], [11.802595, -0.0, 9.277404], [12.245681, 1.5035, -0.019071], [1.06382, 1.5035, 4.672768], [4.478524, 1.5035, 9.294884], [12.996043, 0.0, 4.630807], [16.408673, 0.0, 9.29988], [5.375944, 0.0, 13.965794], [5.742079, 1.5035, 4.608895], [9.164123, 1.5035, 9.277748], [12.407438, 1.5035, 14.012849], [14.601089, 0.0, 1.772626], [3.390023, 0.0, 6.456306], [6.802752, -0.0, 11.13233], [7.303829, 1.5035, 1.775467], [10.706545, 1.5035, 6.428083], [14.075189, 1.5035, 11.006626], [3.408142, 0.0, 2.805835], [6.83792, 0.0, 7.49421], [10.170377, -0.0, 12.146353], [10.704877, 1.5035, 2.843666], [14.119719, 1.5035, 7.522433], [3.162171, 1.5035, 12.081916], [13.342748, 0.0, 15.068104], [16.701044, 0.0, 19.633998], [5.533651, 0.0, 24.241715], [6.31217, 1.5035, 14.959731], [9.713217, 1.5035, 19.527389], [13.101636, 1.5035, 24.179469], [8.598055, -0.0, 14.939034], [12.010635, 0.0, 19.515561], [15.430369, 0.0, 24.098663], [15.920375, 1.5035, 15.121649], [4.750942, 1.5035, 19.721405], [8.196569, 1.5035, 24.35804], [3.942371, -0.0, 15.163243], [7.355621, 0.0, 19.758189], [10.751466, 0.0, 24.326769], [10.910701, 1.5035, 15.233109], [14.361783, 1.5035, 19.815733], [17.787252, 1.5035, 24.436993], [5.755659, -0.0, 17.251638], [9.158931, 0.0, 21.837047], [12.322526, -0.0, 26.530315], [12.747939, 1.5035, 17.342853], [16.15618, 1.5035, 21.945249], [19.648405, 1.5035, 26.558996], [15.100328, 0.0, 17.674213], [18.496428, 0.0, 22.261874], [7.435372, 0.0, 26.813751], [8.087755, 1.5035, 17.585763], [11.483038, 1.5035, 22.185841], [14.727776, 1.5035, 26.793376], [10.386238, -0.0, 17.543281], [13.790885, 0.0, 22.131141], [17.081879, -0.0, 26.72047], [17.465017, 1.5035, 17.522295], [6.275431, 1.5035, 22.126625], [9.908823, 1.5035, 26.80079], [15.208875, 0.0, 13.897737], [4.016737, 0.0, 18.525078], [7.450278, 0.0, 23.152016], [7.945374, 1.5035, 13.974107], [11.34531, 1.5035, 18.539105], [14.752375, 1.5035, 23.16928], [8.769703, -0.0, 18.542838], [12.175083, 0.0, 23.127706], [15.432167, -0.0, 27.731123], [15.781347, 1.5035, 18.600948], [19.179886, 1.5035, 23.189444], [2.299754, 1.5035, -0.052002], [10.159677, -0.0, 15.758928], [13.590321, 0.0, 20.327624], [16.991952, 0.0, 24.917261], [17.621857, 1.5035, 15.675788], [6.452959, 1.5035, 20.282606], [9.908642, 1.5035, 24.942852], [13.546124, -0.0, 16.854708], [16.935936, 0.0, 21.423258], [5.829238, 0.0, 26.025566], [6.539534, 1.5035, 16.744395], [9.944371, 1.5035, 21.316951], [13.148593, 1.5035, 26.001483]]}}, "run_times": ["r²SCAN relaxation of a strained layer in the DFT code, 2 runs (20 atoms): 19 to 57 s each on 16 vCPUs (AMD EPYC, Intel Xeon).", "r²SCAN bands and permittivity of a strained layer in the DFT code, 2 runs (20 atoms): 43 to 104 s each on 16 vCPUs (AMD EPYC, Intel Xeon).", "r²SCAN, HSE06, dielectric-dependent hybrid and spin–orbit levels of a strained layer in the DFT code, 2 runs (20 atoms): 29 to 35 s each on 16 vCPUs (AMD EPYC).", "r²SCAN relaxation of the superlattice (120 atoms): 59 s on 16 vCPUs (AMD EPYC)."]}